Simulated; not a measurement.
{"material": "amorphous SiO₂/largely crystalline HfO₂ with an oxide layer of 75% Tc and 25% Ge", "family": "dipole layers between amorphous silica and largely crystalline hafnia", "design": {"dopant": "Ge", "codopant": "Tc", "share": 75}, "added_cations_1e14_per_cm2": {"Ge": 1.81, "Tc": 5.44}, "method": "Learned potentials made this structure. NEP89 quenched the two films, and PET-MAD relaxed them, and then, with every mass set to 25 u, melted the middle of the stack at 5000 K, held it at 3200 K for 4.5 ps, cooled it to 1400 K in 9 ps and then to 100 K, and relaxed it. r²SCAN at 500 eV (PAW, Γ point, dipole correction) then relaxed it for up to 12 steps, towards 0.12 eV/Å. Atoms tagged 0 stayed where the potentials put them, and those tagged 2 moved as one body. The undoped stacks' and crystalline oxides' values were calculated beforehand in the DFT code, with the same PAW files. A threshold shift is the vacuum step of a blank, which is the same stack with a layer of HfO₂, less this stack's. In trials with Tc alone, no chain of bonds joined the silica to the hafnia in 8 of 11 cells. The shift of such a cell is that of two separate faces with the oxide between them, and not of a bonded gate stack.", "check_against_measurements": "This method missed its check: for six elements, differences between mean shifts were 0.32 V off, where 0.25 was allowed and predicting no change gives 0.44. That supports a large change's direction, and not its size. The other quantities are unchecked. No measured shift was compared for Ge. No measured shift was compared for Tc.", "limits": "There is no silicon channel, gate metal or fixed charge, and the layer was put at the interface by hand. The potentials have no explicit long-range electrostatics. PET-MAD's energies favour large dipoles more than r²SCAN's do, so it probably exaggerates differences between layers. The slab's free faces can set its gap. The melt's height is fixed by an assumed volume for each oxide, which the added thickness mostly repeats.", "note": "This is one small glass. Its step scatters from glass to glass by 0.6 to 1.2 V, depending on the layer, so only the mean of many is a prediction. A state's shares are as the DFT code divides it among the atoms, and another division would give other shares.", "zero_of_the_shifts": "The blank only adds HfO₂ to HfO₂, which should shift nothing, yet its vacuum step lies 0.26 ± 0.05 V from that of the stack with no layer, for an unknown cause. So the zero of these shifts is unsure by about that much, and those from the blank were mostly more negative than the measured ones.", "r2SCAN": {"vacuum_step_hafnia_less_silica_eV": -1.496, "slab_gap_eV": 1.319, "highest_filled_state_shares": {"Si": 0.0, "O": 0.95, "Hf": 0.04, "Tc": 0.0, "Ge": 0.0}, "lowest_empty_state_shares": {"Si": 0.0, "O": 0.51, "Hf": 0.01, "Tc": 0.47, "Ge": 0.0}, "threshold_shift_V": -0.646, "largest_force_left_eV_per_angstrom": 1.8, "dopants": {"Ge": {"effective_coordination_number": 4.57, "oxygen_bond_angstrom": 1.819, "share_of_its_oxygens_on_Si": 0.4, "share_of_its_oxygens_on_Hf": 0.3}, "Tc": {"effective_coordination_number": 3.94, "oxygen_bond_angstrom": 1.735, "share_of_its_oxygens_on_Si": 0.2, "share_of_its_oxygens_on_Hf": 0.16}}, "Si_O_Si_bridges": 42, "oxygens_on_one_Si": 12, "O_O_bonds": 0}, "structure_from_the_learned_potentials": {"cell_angstrom": [10.5, 10.5, 32.0], "elements": "Si Si O O O Si O Si Si O O Si O O Si O O O O O O Si O O Si Si Si Si O O O Si O O O O Si O Si O O O O O Si O O O Si O O Si O Si O O Si O O O Si O Si O O O O O Si O Si O Hf O Hf O O O O O O O O O Hf Hf Hf Hf O O O O O O O Hf Hf Hf O O O O O Hf Hf O O O O Hf O Hf O O O Hf O Hf Hf O Hf O O Hf O O O O Hf Hf Hf O Hf O O O O O Hf O Hf O O O O O Tc O Tc O O O Ge O O O O Tc O Ge O O O O Tc O O Tc O O O O Tc O O O O", "tags": "110100111011100001001011010000100110001000000011011111000101111100111011111111111121212121222112112221222221222212122122121212212121112121111222111111111111111111111111111111111", "positions_angstrom": [[6.555, 4.744, 12.908], [5.777, 7.552, 9.734], [6.332, 1.3, 5.406], [3.696, 2.716, 11.155], [5.314, 8.679, 8.613], [4.929, 1.329, 6.259], [5.173, 0.96, 12.466], [7.925, 3.436, 10.7], [1.069, 0.089, 12.032], [9.841, 3.925, 7.133], [6.865, 2.257, 11.055], [2.159, 6.045, 13.493], [1.206, 3.144, 11.662], [1.359, 10.039, 5.652], [8.41, 9.022, 7.6], [3.289, 8.158, 5.833], [5.456, 6.79, 6.629], [7.536, 4.724, 11.621], [3.045, 9.826, 7.845], [9.927, 9.384, 7.171], [4.492, 6.694, 10.209], [8.284, 3.799, 7.594], [2.618, 0.521, 12.24], [0.06, 0.56, 13.23], [10.483, 0.13, 6.298], [10.393, 7.911, 12.377], [7.74, 1.018, 6.18], [6.879, 6.454, 7.324], [4.402, 2.863, 6.34], [0.426, 1.409, 7.168], [0.554, 0.798, 10.653], [3.821, 6.833, 6.612], [3.861, 0.31, 5.569], [0.864, 4.099, 17.225], [8.908, 8.521, 19.18], [8.003, 7.577, 6.995], [0.567, 2.962, 7.559], [3.082, 6.84, 8.09], [0.251, 2.38, 10.631], [7.867, 2.301, 7.167], [8.279, 9.181, 9.192], [9.19, 0.723, 5.426], [6.716, 6.516, 8.943], [3.444, 5.372, 5.985], [4.472, 10.071, 8.619], [1.948, 3.514, 6.985], [3.635, 4.513, 16.917], [4.187, 0.178, 10.114], [2.856, 9.693, 6.215], [0.811, 6.627, 12.822], [9.302, 2.77, 11.159], [3.487, 5.795, 9.297], [6.666, 8.153, 10.934], [7.497, 7.777, 19.323], [8.104, 3.951, 9.186], [0.556, 2.949, 9.177], [3.469, 4.04, 6.935], [0.997, 8.986, 11.847], [7.447, 10.14, 6.962], [9.515, 8.55, 13.591], [6.558, 1.789, 12.612], [2.722, 4.667, 12.89], [2.603, 3.892, 11.476], [7.664, 1.025, 13.508], [3.98, 4.497, 8.44], [5.157, 0.792, 7.793], [2.494, 5.091, 10.362], [8.434, 10.007, 11.656], [3.915, 1.093, 11.452], [7.414, 4.981, 6.899], [8.212, 8.714, 10.747], [9.344, 7.588, 11.151], [7.553, 6.275, 22.54], [5.141, 5.536, 12.628], [7.642, 1.203, 22.405], [2.35, 5.349, 22.641], [0.569, 10.309, 20.885], [2.305, 7.888, 22.943], [3.409, 7.066, 13.654], [5.064, 6.531, 15.707], [7.545, 7.552, 20.988], [9.307, 2.627, 22.924], [2.321, 9.562, 26.586], [7.506, 10.308, 20.65], [2.319, 2.877, 25.06], [2.205, 3.864, 21.204], [5.818, 8.126, 25.066], [9.487, 9.046, 21.111], [4.069, 6.723, 24.58], [5.723, 5.316, 22.723], [9.32, 9.558, 26.59], [7.569, 9.245, 24.773], [2.318, 1.501, 26.533], [9.328, 7.843, 22.859], [4.042, 10.34, 20.91], [4.071, 0.212, 26.158], [2.297, 9.161, 21.256], [9.444, 3.847, 21.198], [2.32, 6.752, 26.535], [0.569, 9.245, 24.77], [0.572, 6.724, 24.579], [4.143, 5.244, 20.743], [0.569, 3.995, 24.767], [5.819, 2.878, 25.06], [7.57, 0.211, 26.159], [2.317, 4.31, 26.587], [7.568, 6.725, 24.58], [9.32, 5.298, 22.724], [4.068, 1.474, 24.576], [7.57, 5.461, 26.159], [0.572, 1.473, 24.574], [9.32, 2.877, 25.06], [3.893, 6.698, 18.382], [5.821, 4.306, 26.589], [7.723, 4.661, 16.545], [4.069, 5.461, 26.161], [7.571, 1.473, 24.576], [5.632, 9.085, 21.186], [0.57, 5.461, 26.158], [9.32, 6.748, 26.533], [0.559, 1.212, 22.443], [4.07, 3.996, 24.772], [1.333, 7.192, 17.316], [9.32, 8.127, 25.064], [2.232, 2.6, 22.968], [4.073, 9.248, 24.769], [9.32, 1.497, 26.529], [9.924, 2.165, 16.117], [2.321, 8.128, 25.063], [4.073, 1.209, 22.46], [0.57, 0.212, 26.156], [2.312, 0.099, 22.711], [4.03, 6.524, 22.478], [8.85, 10.256, 15.365], [5.819, 9.555, 26.594], [6.961, 5.83, 14.068], [9.32, 4.308, 26.587], [0.628, 2.581, 20.965], [5.65, 3.879, 21.239], [8.448, 2.094, 20.619], [0.561, 6.466, 22.455], [5.821, 1.496, 26.527], [7.57, 3.996, 24.77], [5.817, 6.747, 26.535], [6.434, 0.213, 18.148], [7.38, 2.684, 18.19], [5.278, 6.818, 14.069], [5.964, 2.637, 22.861], [9.764, 0.579, 16.627], [0.64, 7.819, 20.971], [3.934, 2.715, 21.168], [5.671, 4.372, 18.922], [8.951, 10.281, 13.377], [9.262, 0.037, 22.622], [5.86, 8.35, 13.784], [0.525, 5.1, 20.91], [9.114, 4.372, 18.94], [7.568, 4.551, 18.187], [0.789, 10.386, 16.761], [3.975, 4.967, 18.86], [2.407, 9.079, 19.037], [2.211, 2.74, 15.32], [6.321, 3.223, 13.402], [3.401, 8.75, 16.458], [7.261, 1.181, 19.234], [7.522, 4.681, 21.038], [2.595, 4.013, 19.189], [2.752, 7.955, 17.778], [5.891, 0.105, 22.615], [1.712, 5.584, 15.028], [3.964, 7.864, 21.011], [5.788, 7.867, 22.894], [2.101, 4.192, 16.128], [6.077, 8.512, 19.245], [6.008, 1.925, 20.206], [9.012, 0.609, 18.225], [7.42, 6.367, 18.521]]}, "structure_after_r2SCAN": {"cell_angstrom": [10.5, 10.5, 32.0], "elements": "Si Si O O O Si O Si Si O O Si O O Si O O O O O O Si O O Si Si Si Si O O O Si O O O O Si O Si O O O O O Si O O O Si O O Si O Si O O Si O O O Si O Si O O O O O Si O Si O Hf O Hf O O O O O O O O O Hf Hf Hf Hf O O O O O O O Hf Hf Hf O O O O O Hf Hf O O O O Hf O Hf O O O Hf O Hf Hf O Hf O O Hf O O O O Hf Hf Hf O Hf O O O O O Hf O Hf O O O O O Tc O Tc O O O Ge O O O O Tc O Ge O O O O Tc O O Tc O O O O Tc O O O O", "tags": "110100111011100001001011010000100110001000000011011111000101111100111011111111111121212121222112112221222221222212122122121212212121112121111222111111111111111111111111111111111", "positions_angstrom": [[6.541, 4.756, 12.885], [5.772, 7.55, 9.731], [6.332, 1.3, 5.406], [3.676, 2.721, 11.146], [5.314, 8.679, 8.613], [4.929, 1.329, 6.259], [5.161, 0.98, 12.469], [7.929, 3.439, 10.699], [1.066, 0.105, 12.028], [9.841, 3.925, 7.133], [6.844, 2.284, 11.056], [2.16, 6.081, 13.427], [1.187, 3.155, 11.66], [1.359, 10.039, 5.652], [8.41, 9.022, 7.6], [3.289, 8.158, 5.833], [5.456, 6.79, 6.629], [7.564, 4.726, 11.636], [3.045, 9.826, 7.845], [9.927, 9.384, 7.171], [4.496, 6.681, 10.199], [8.284, 3.799, 7.594], [2.612, 0.534, 12.245], [0.042, 0.588, 13.21], [10.483, 0.13, 6.298], [10.376, 7.939, 12.382], [7.74, 1.018, 6.18], [6.879, 6.454, 7.324], [4.402, 2.863, 6.34], [0.426, 1.409, 7.168], [0.566, 0.803, 10.643], [3.821, 6.833, 6.612], [3.861, 0.31, 5.569], [0.326, 4.32, 16.841], [7.926, 8.21, 18.968], [8.003, 7.577, 6.995], [0.567, 2.962, 7.559], [3.082, 6.84, 8.09], [0.245, 2.38, 10.624], [7.867, 2.301, 7.167], [8.279, 9.181, 9.192], [9.19, 0.723, 5.426], [6.716, 6.516, 8.943], [3.444, 5.372, 5.985], [4.472, 10.071, 8.619], [1.948, 3.514, 6.985], [3.087, 3.794, 16.823], [4.183, 0.181, 10.116], [2.856, 9.693, 6.215], [0.792, 6.648, 12.806], [9.289, 2.739, 11.152], [3.483, 5.796, 9.29], [6.652, 8.147, 10.943], [6.528, 7.431, 19.132], [8.104, 3.951, 9.186], [0.556, 2.949, 9.177], [3.469, 4.04, 6.935], [0.985, 9.003, 11.854], [7.447, 10.14, 6.962], [9.508, 8.59, 13.6], [6.543, 1.811, 12.61], [2.699, 4.676, 12.877], [2.583, 3.896, 11.459], [7.658, 1.047, 13.501], [3.98, 4.497, 8.44], [5.157, 0.792, 7.793], [2.48, 5.098, 10.352], [8.408, 10.019, 11.649], [3.907, 1.1, 11.446], [7.414, 4.981, 6.899], [8.19, 8.72, 10.744], [9.323, 7.606, 11.167], [6.603, 5.98, 22.359], [5.136, 5.538, 12.586], [6.604, 0.793, 22.283], [1.412, 4.854, 22.422], [-0.337, 9.862, 20.7], [1.34, 7.395, 22.781], [3.416, 7.103, 13.527], [4.825, 6.373, 15.669], [6.587, 7.37, 20.83], [8.316, 2.149, 22.744], [1.35, 9.089, 26.428], [6.354, 10.138, 20.257], [1.348, 2.405, 24.902], [1.212, 3.363, 20.998], [4.847, 7.654, 24.908], [8.592, 8.563, 20.881], [3.098, 6.25, 24.422], [4.8, 4.859, 22.575], [8.349, 9.085, 26.433], [6.597, 8.772, 24.615], [1.347, 1.029, 26.375], [8.376, 7.392, 22.676], [3.054, 9.926, 20.757], [3.1, -0.26, 26.0], [1.355, 8.714, 21.12], [8.381, 3.473, 21.102], [1.348, 6.279, 26.378], [-0.402, 8.772, 24.612], [-0.399, 6.252, 24.421], [3.286, 4.834, 20.54], [-0.402, 3.522, 24.61], [4.848, 2.406, 24.903], [6.599, -0.262, 26.001], [1.346, 3.837, 26.429], [6.596, 6.252, 24.422], [8.359, 4.857, 22.62], [3.097, 1.001, 24.419], [6.598, 4.989, 26.001], [-0.4, 1.0, 24.417], [8.348, 2.405, 24.902], [2.716, 6.127, 18.071], [4.849, 3.834, 26.432], [6.899, 4.362, 16.411], [3.098, 4.989, 26.003], [6.599, 1.001, 24.418], [4.629, 8.622, 20.987], [-0.401, 4.988, 26.0], [8.348, 6.276, 26.375], [-0.427, 0.744, 22.266], [3.098, 3.523, 24.614], [0.282, 7.13, 17.016], [8.348, 7.655, 24.906], [1.252, 2.114, 22.748], [3.101, 8.775, 24.611], [8.348, 1.025, 26.371], [9.036, 2.36, 16.299], [1.349, 7.655, 24.905], [3.087, 0.785, 22.301], [-0.401, -0.26, 25.998], [1.336, -0.368, 22.579], [3.095, 6.033, 22.31], [8.773, 10.276, 15.411], [4.848, 9.083, 26.437], [6.908, 5.866, 14.056], [8.349, 3.835, 26.43], [-0.455, 2.126, 20.786], [4.851, 3.468, 21.106], [6.681, 2.092, 20.644], [-0.379, 5.992, 22.304], [4.849, 1.023, 26.37], [6.599, 3.523, 24.612], [4.845, 6.274, 26.378], [5.736, -0.312, 17.558], [6.414, 2.34, 17.844], [5.219, 6.788, 14.091], [4.992, 2.172, 22.716], [9.147, 0.781, 16.823], [-0.301, 7.345, 20.796], [3.085, 2.333, 21.057], [4.838, 4.006, 18.824], [8.945, 10.31, 13.355], [8.225, -0.406, 22.258], [5.781, 8.352, 13.988], [-0.467, 4.629, 20.772], [8.179, 3.899, 18.827], [6.67, 4.163, 18.029], [0.224, 10.947, 17.247], [3.087, 4.468, 18.722], [1.53, 8.643, 18.915], [1.291, 2.803, 14.804], [6.309, 3.241, 13.405], [2.58, 8.415, 16.358], [6.036, 0.731, 18.832], [6.608, 4.595, 20.851], [1.685, 3.518, 19.032], [1.778, 7.597, 17.571], [4.93, -0.36, 22.407], [1.787, 5.692, 15.01], [3.008, 7.415, 20.858], [4.839, 7.409, 22.717], [1.643, 4.096, 15.842], [5.079, 8.107, 19.033], [4.506, 1.341, 19.198], [8.145, 0.563, 18.274], [6.547, 5.975, 18.408]]}, "run_times": ["melt and quench of 2 cells with the learned potential PET-MAD, 64 runs (177 atoms): 2,318 to 9,558 s each on 4 vCPUs (AMD EPYC, Intel Xeon).", "r²SCAN relaxation, 124 runs (177 atoms): 171 to 2,116 s each on 16 vCPUs (AMD EPYC, Intel Xeon).", "HSE06 single point, 3 runs (177 atoms): 938 to 993 s each on 16 vCPUs (AMD EPYC)."]}